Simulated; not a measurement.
{"formula": "LiSn(NH2)3", "space_group": "P2_1/c", "property": "Bader charges", "method": {"name": "r²SCAN+rVV10, with Bader's analysis of the density", "program": "our DFT code", "known_error": "In our tests on over 100 crystals, our DFT code's and VASP's mean charges of an element differed by 0.01 e in the median, and by about 0.3 e at most, in perchlorates, where our DFT code's match a calculation with all the electrons."}, "notes": ["A Bader charge is not an oxidation state: in a salt it's usually smaller, and in an alloy it also counts how the atoms share the space.", "Our own script averages the atoms' charges, and gives any maximum of the density on a bond between two like atoms of a non-metal or metalloid to those atoms.", "The values leave out spin–orbit coupling.", "The remaining notes are on the crystal's structure and ground state.", "The gap in r²SCAN+rVV10 is typically 20 to 30% too narrow, by our tests."], "structure": {"cell": {"a": 7.978, "b": 7.034, "c": 11.637, "beta": 134.88}, "sites": [["Li", "4e", 0.122, 0.012, 0.4703], ["Sn", "4e", 0.2041, 0.6451, 0.7275], ["N", "4e", 0.1617, 0.2226, 0.9267], ["N", "4e", 0.2511, 0.6978, 0.9307], ["N", "4e", 0.2537, 0.5589, 0.1974], ["H", "4e", 0.1969, 0.6679, 0.4245], ["H", "4e", 0.2078, 0.2171, 0.8647], ["H", "4e", 0.2753, 0.1362, 0.0245], ["H", "4e", 0.2891, 0.0191, 0.7863], ["H", "4e", 0.4072, 0.5486, 0.2256], ["H", "4e", 0.4267, 0.6944, 1.0355]], "relaxed_in": "r²SCAN+rVV10", "starting_structure": "a calculated one from the Materials Project"}, "values": {"mean_charges_e": {"Li": 0.89, "Sn": 1.13, "N": -1.36, "H": 0.35}, "mean_basin_volumes_Å3": {"Li": 3.2, "Sn": 30.1, "N": 18.3, "H": 4.6}}, "ground_state": {"method": "r²SCAN+rVV10", "program": "our DFT code", "energy_above_hull_meV_per_atom": 0, "magnetic_order": "none"}, "run_times": {"this_property": ["Our DFT code, r²SCAN+rVV10 single point with Bader charges (44 atoms, 90 k-points): 21 s on 16 vCPUs (AMD EPYC)."]}}